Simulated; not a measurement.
{"material": "amorphous SiO₂/largely crystalline HfO₂ with an oxide layer of 75% P and 25% Nb", "family": "dipole layers between amorphous silica and largely crystalline hafnia", "design": {"dopant": "Nb", "codopant": "P", "share": 75}, "added_cations_1e14_per_cm2": {"Nb": 1.81, "P": 5.44}, "method": "Learned potentials made this structure. NEP89 quenched the two films, and PET-MAD relaxed them, and then, with every mass set to 25 u, melted the middle of the stack at 5000 K, held it at 3200 K for 4.5 ps, cooled it to 1400 K in 9 ps and then to 100 K, and relaxed it. r²SCAN at 500 eV (PAW, Γ point, dipole correction) then relaxed it for up to 12 steps, towards 0.12 eV/Å. Atoms tagged 0 stayed where the potentials put them, and those tagged 2 moved as one body. The undoped stacks' and crystalline oxides' values were calculated beforehand in the DFT code, with the same PAW files. A threshold shift is the vacuum step of a blank, which is the same stack with a layer of HfO₂, less this stack's. Each film's order is measured by the strongest Bragg peak of its outermost 12 cations, which is 1 in a perfect crystal. With only that many atoms, even a glass has a sizeable peak by chance. They are mostly atoms that are held during the melt, so either film can be less ordered nearer the layer. A cell counts only if a chain of bonds to oxygen joins the silica to the hafnia. By our own rule, a bond is within 1.25 times the sum of two covalent radii, or 3.1 Å for Ag, Cd, Hg, Tl, Pb, Bi and Po. This test wasn't applied to the blank's cells, or to those of the check against measurements. In trials with P alone, no chain of bonds joined the silica to the hafnia in 3 of 16 cells. The shift of such a cell is that of two separate faces with the oxide between them, and not of a bonded gate stack.", "check_against_measurements": "This method missed its check: for six elements, differences between mean shifts were 0.32 V off, where 0.25 was allowed and predicting no change gives 0.44. That supports a large change's direction, and not its size. The other quantities are unchecked. No measured shift was compared for Nb. No measured shift was compared for P.", "limits": "There is no silicon channel, gate metal or fixed charge, and the layer was put at the interface by hand. The potentials have no explicit long-range electrostatics. PET-MAD's energies favour large dipoles more than r²SCAN's do, so it probably exaggerates differences between layers. The slab's free faces can set its gap. The melt's height is fixed by an assumed volume for each oxide, which the added thickness mostly repeats.", "zero_of_the_shifts": "The blank only adds HfO₂ to HfO₂, which should shift nothing, yet its vacuum step lies 0.26 ± 0.05 V from that of the stack with no layer, for an unknown cause. So the zero of these shifts is unsure by about that much, and those from the blank were mostly more negative than the measured ones.", "threshold_shift_of_all_cells_V": {"mean": -0.595, "standard_error": 0.086, "cells": 114, "mean_from_the_stack_with_no_layer": -0.318}, "r2SCAN": {"vacuum_step_hafnia_less_silica_eV": -0.959, "slab_gap_eV": 3.295, "highest_filled_state_shares": {"Si": 0.0, "O": 0.96, "Hf": 0.04, "P": 0.0, "Nb": 0.0}, "lowest_empty_state_shares": {"Si": 0.02, "O": 0.34, "Hf": 0.05, "P": 0.0, "Nb": 0.58}, "threshold_shift_V": -1.443, "largest_force_left_eV_per_angstrom": 0.114, "dopants": {"Nb": {"effective_coordination_number": 3.8, "oxygen_bond_angstrom": 1.86, "share_of_its_oxygens_on_Si": 0.44, "share_of_its_oxygens_on_Hf": 0.44}, "P": {"effective_coordination_number": 3.95, "oxygen_bond_angstrom": 1.536, "share_of_its_oxygens_on_Si": 0.12, "share_of_its_oxygens_on_Hf": 0.79}}, "strongest_Bragg_peak_of_the_outermost": {"Hf": 1.0, "Si": 0.6}, "fewest_bonds_to_cut_to_part_the_films": 6, "Si_O_Si_bridges": 44, "oxygens_on_one_Si": 8, "O_O_bonds": 0}, "structure_from_the_learned_potentials": {"cell_angstrom": [10.5, 10.5, 30.0], "elements": "Si O O O O O Si Si Si O O Si O O O O Si O Si O O Si Si O O O Si O O Si O O Si Si O Si O Si O O Si Si Si O O O O O Si O O O O O O O O O Si O O O Si O Si O Si O O O Si O Hf Hf Hf O O O O O O O O O O O O Hf Hf Hf O O Hf Hf Hf O Hf Hf O Hf Hf O O O O O Hf O O O Hf Hf O Hf O O O Hf O Hf O O O O O O O O Hf O O O O O O Hf Hf Hf O Hf O O O O O O P P O O P O O O O O P O O O O O O O O Nb Nb O P O P O", "tags": "1110001011101001010110000001010001111000110010010101001010110110100101012222112221122111111211222121212111221111211122122111122222122121222111221111111111111111111111111111", "positions_angstrom": [[9.511, 5.469, 11.268], [9.046, 5.27, 9.748], [9.732, 1.578, 12.726], [1.648, 9.165, 5.528], [3.771, 7.743, 5.15], [7.476, 1.032, 5.791], [3.443, 2.577, 12.681], [8.667, 5.42, 8.204], [6.996, 4.424, 12.57], [3.31, 1.527, 13.89], [6.831, 2.817, 12.701], [5.131, 8.196, 5.937], [9.234, 9.588, 12.107], [7.151, 5.95, 8.084], [3.136, 3.356, 7.093], [3.648, 7.931, 9.746], [9.757, 3.975, 6.181], [8.536, 4.552, 12.165], [4.71, 3.02, 7.065], [4.575, 1.943, 11.702], [1.814, 4.237, 9.312], [0.182, 9.459, 6.144], [2.316, 7.725, 5.846], [6.136, 0.165, 7.813], [9.752, 8.157, 5.806], [8.655, 4.036, 7.37], [6.038, 0.501, 6.253], [3.236, 9.56, 11.734], [9.465, 2.635, 5.376], [1.892, 4.349, 10.919], [4.958, 1.707, 6.127], [1.26, 6.576, 5.427], [10.224, 6.617, 5.991], [4.198, 9.274, 10.46], [1.163, 0.008, 12.415], [6.153, 1.631, 11.841], [6.782, 5.366, 13.907], [5.891, 5.716, 7.095], [1.317, 1.88, 8.395], [0.708, 3.971, 6.899], [5.538, 1.139, 9.048], [4.345, 5.247, 12.209], [0.189, 0.71, 8.553], [9.818, 6.382, 7.563], [4.448, 6.609, 13.067], [0.458, 9.828, 7.72], [9.933, 0.17, 5.428], [6.595, 1.37, 10.286], [9.016, 1.282, 6.144], [2.175, 2.938, 11.708], [6.062, 6.858, 5.921], [10.353, 0.53, 10.152], [9.345, 1.273, 7.765], [4.539, 5.926, 7.987], [4.332, 0.142, 9.585], [2.402, 7.455, 7.456], [9.266, 6.975, 11.772], [9.585, 5.311, 5.253], [10.209, 0.348, 11.775], [5.827, 4.956, 11.558], [4.741, 8.423, 7.508], [5.629, 8.921, 11.143], [8.916, 8.161, 12.765], [5.104, 2.772, 8.609], [6.105, 9.225, 12.656], [5.697, 9.625, 5.43], [1.774, 3.389, 7.964], [0.526, 4.99, 11.455], [5.662, 4.224, 6.495], [1.242, 7.971, 12.161], [3.788, 7.325, 8.263], [7.288, 8.166, 13.0], [4.44, 4.547, 24.41], [7.94, 9.8, 24.429], [6.189, 1.883, 23.314], [7.94, 0.768, 23.036], [2.504, 7.207, 21.278], [6.523, 8.587, 18.494], [6.191, 8.506, 24.798], [4.44, 3.294, 22.826], [7.943, 8.549, 22.843], [3.059, 10.443, 16.73], [0.511, 1.219, 15.731], [6.187, 5.695, 24.843], [6.186, 0.449, 24.85], [5.935, 1.988, 21.116], [2.119, 1.264, 18.446], [6.953, 6.774, 17.663], [4.148, 6.91, 20.173], [4.64, 4.249, 17.334], [6.017, 7.127, 21.098], [4.44, 0.767, 23.028], [10.111, 7.132, 18.723], [4.308, 3.272, 20.774], [4.439, 9.802, 24.425], [0.939, 0.768, 23.029], [0.939, 4.549, 24.416], [7.136, 2.252, 19.391], [4.442, 8.547, 22.842], [0.921, 0.0, 17.302], [7.938, 4.547, 24.414], [8.19, 6.745, 19.231], [2.689, 0.452, 24.846], [6.338, 3.517, 16.421], [5.389, 5.868, 18.383], [2.985, 6.989, 18.472], [2.691, 7.137, 23.323], [9.686, 3.255, 24.789], [0.721, 8.835, 18.713], [8.697, 9.78, 19.656], [4.494, 0.087, 20.852], [1.252, 8.768, 20.751], [9.692, 8.508, 24.799], [7.552, 8.365, 20.575], [8.851, 1.679, 20.45], [4.536, 0.657, 18.798], [7.94, 6.023, 23.03], [9.689, 1.886, 23.318], [0.395, 9.05, 15.951], [9.691, 7.138, 23.324], [2.691, 5.696, 24.843], [7.166, 0.929, 18.069], [4.006, 4.008, 13.227], [9.946, 7.683, 20.821], [3.107, 1.761, 21.121], [2.691, 3.256, 24.781], [0.935, 3.295, 22.832], [9.69, 0.451, 24.85], [2.69, 1.884, 23.312], [7.939, 3.296, 22.829], [6.256, 9.828, 20.912], [9.689, 5.696, 24.844], [0.941, 6.02, 23.03], [0.897, 6.472, 17.112], [0.94, 8.546, 22.842], [6.877, 9.873, 16.944], [0.939, 9.802, 24.425], [6.19, 7.138, 23.322], [6.188, 3.254, 24.783], [3.912, 10.401, 14.793], [5.392, 3.337, 19.032], [4.761, 5.716, 15.757], [4.441, 6.02, 23.025], [2.69, 8.508, 24.796], [3.914, 2.308, 16.983], [8.511, 9.832, 15.672], [3.485, 1.098, 17.785], [7.81, 3.848, 16.687], [5.522, 0.161, 15.873], [3.712, 5.063, 20.468], [1.921, 5.926, 18.11], [8.164, 3.508, 18.153], [9.435, 7.896, 14.324], [2.451, 9.2, 14.056], [5.087, 8.916, 13.88], [6.458, 7.844, 15.929], [1.969, 9.162, 12.597], [10.008, 0.886, 18.383], [9.004, 7.776, 16.919], [0.306, 0.131, 20.694], [2.657, 4.657, 17.66], [8.006, 5.356, 16.545], [0.667, 3.621, 14.264], [3.172, 5.324, 11.126], [6.438, 0.306, 12.74], [5.64, 6.733, 14.569], [10.112, 2.317, 14.527], [3.206, 9.28, 20.266], [9.613, 0.492, 19.82], [8.658, 3.049, 15.67], [9.472, 8.624, 15.703], [0.975, 5.732, 19.347]]}, "structure_after_r2SCAN": {"cell_angstrom": [10.5, 10.5, 30.0], "elements": "Si O O O O O Si Si Si O O Si O O O O Si O Si O O Si Si O O O Si O O Si O O Si Si O Si O Si O O Si Si Si O O O O O Si O O O O O O O O O Si O O O Si O Si O Si O O O Si O Hf Hf Hf O O O O O O O O O O O O Hf Hf Hf O O Hf Hf Hf O Hf Hf O Hf Hf O O O O O Hf O O O Hf Hf O Hf O O O Hf O Hf O O O O O O O O Hf O O O O O O Hf Hf Hf O Hf O O O O O O P P O O P O O O O O P O O O O O O O O Nb Nb O P O P O", "tags": "1110001011101001010110000001010001111000110010010101001010110110100101012222112221122111111211222121212111221111211122122111122222122121222111221111111111111111111111111111", "positions_angstrom": [[9.612, 5.531, 11.225], [9.082, 5.251, 9.737], [9.79, 1.699, 12.607], [1.648, 9.165, 5.528], [3.771, 7.743, 5.15], [7.476, 1.032, 5.791], [3.545, 2.686, 12.59], [8.667, 5.42, 8.204], [7.117, 4.491, 12.487], [3.387, 1.644, 13.797], [6.942, 2.882, 12.612], [5.131, 8.196, 5.937], [9.271, 9.67, 12.072], [7.151, 5.95, 8.084], [3.136, 3.356, 7.093], [3.649, 7.966, 9.734], [9.757, 3.975, 6.181], [8.686, 4.608, 12.169], [4.71, 3.02, 7.065], [4.671, 2.02, 11.624], [1.814, 4.289, 9.267], [0.182, 9.459, 6.144], [2.316, 7.725, 5.846], [6.136, 0.165, 7.813], [9.752, 8.157, 5.806], [8.655, 4.036, 7.37], [6.038, 0.501, 6.253], [3.265, 9.642, 11.688], [9.465, 2.635, 5.376], [1.985, 4.441, 10.856], [4.958, 1.707, 6.127], [1.26, 6.576, 5.427], [10.224, 6.617, 5.991], [4.208, 9.323, 10.41], [1.199, 0.074, 12.43], [6.245, 1.702, 11.765], [6.869, 5.46, 13.783], [5.891, 5.716, 7.095], [1.317, 1.88, 8.395], [0.708, 3.971, 6.899], [5.552, 1.157, 9.031], [4.497, 5.322, 12.049], [0.189, 0.71, 8.553], [9.818, 6.382, 7.563], [4.612, 6.719, 12.833], [0.458, 9.828, 7.72], [9.933, 0.17, 5.428], [6.661, 1.383, 10.219], [9.016, 1.282, 6.144], [2.272, 3.029, 11.626], [6.062, 6.858, 5.921], [10.394, 0.53, 10.138], [9.345, 1.273, 7.765], [4.539, 5.926, 7.987], [4.313, 0.198, 9.547], [2.402, 7.455, 7.456], [9.322, 7.052, 11.656], [9.585, 5.311, 5.253], [10.26, 0.414, 11.755], [5.982, 4.99, 11.413], [4.741, 8.423, 7.508], [5.672, 9.011, 11.036], [8.976, 8.219, 12.671], [5.104, 2.772, 8.609], [6.174, 9.302, 12.539], [5.697, 9.625, 5.43], [1.774, 3.389, 7.964], [0.646, 5.127, 11.406], [5.662, 4.224, 6.495], [1.288, 8.049, 12.161], [3.788, 7.325, 8.263], [7.34, 8.219, 12.872], [4.55, 4.756, 24.163], [8.05, 10.008, 24.181], [6.3, 2.091, 23.066], [8.05, 0.976, 22.789], [2.614, 7.405, 21.024], [6.594, 8.758, 18.288], [6.302, 8.714, 24.55], [4.551, 3.503, 22.578], [8.054, 8.758, 22.596], [3.184, 10.589, 16.573], [0.604, 1.378, 15.554], [6.298, 5.903, 24.596], [6.297, 0.657, 24.602], [6.036, 2.192, 20.88], [2.228, 1.479, 18.228], [7.034, 6.949, 17.487], [4.252, 7.089, 19.904], [4.719, 4.421, 17.096], [6.112, 7.339, 20.854], [4.55, 0.975, 22.781], [10.2, 7.3, 18.533], [4.396, 3.457, 20.534], [4.55, 10.01, 24.178], [1.05, 0.977, 22.782], [1.05, 4.757, 24.169], [7.229, 2.46, 19.158], [4.553, 8.755, 22.595], [1.055, 0.153, 17.118], [8.049, 4.756, 24.167], [8.283, 6.925, 19.038], [2.8, 0.66, 24.599], [6.459, 3.761, 16.19], [5.465, 6.038, 18.172], [3.073, 7.174, 18.21], [2.802, 7.346, 23.076], [9.797, 3.464, 24.542], [0.837, 9.01, 18.491], [8.802, 9.938, 19.377], [4.608, 0.273, 20.655], [1.375, 8.972, 20.525], [9.803, 8.716, 24.552], [7.655, 8.564, 20.373], [8.933, 1.842, 20.195], [4.647, 0.864, 18.603], [8.051, 6.231, 22.783], [9.8, 2.094, 23.07], [0.481, 9.233, 15.739], [9.802, 7.347, 23.077], [2.802, 5.904, 24.596], [7.275, 1.126, 17.848], [4.139, 4.116, 13.099], [10.072, 7.871, 20.598], [3.204, 1.947, 20.891], [2.802, 3.464, 24.534], [1.046, 3.504, 22.584], [9.801, 0.659, 24.603], [2.8, 2.093, 23.065], [8.05, 3.504, 22.581], [6.388, 10.047, 20.672], [9.8, 5.904, 24.596], [1.052, 6.229, 22.782], [0.966, 6.654, 16.874], [1.051, 8.754, 22.595], [7.025, 10.037, 16.766], [1.05, 10.011, 24.177], [6.301, 7.346, 23.075], [6.299, 3.462, 24.536], [4.034, 10.522, 14.665], [5.476, 3.522, 18.784], [4.815, 5.905, 15.559], [4.552, 6.229, 22.778], [2.8, 8.716, 24.549], [4.026, 2.467, 16.742], [8.606, 10.017, 15.408], [3.596, 1.287, 17.589], [7.928, 4.079, 16.476], [5.652, 0.296, 15.707], [3.821, 5.255, 20.234], [2.006, 6.11, 17.854], [8.27, 3.718, 17.936], [9.494, 7.96, 14.22], [2.552, 9.283, 14.022], [5.153, 8.984, 13.755], [6.58, 7.993, 15.735], [2.024, 9.238, 12.585], [10.12, 1.058, 18.138], [9.066, 8.05, 16.785], [0.38, 0.313, 20.456], [2.738, 4.838, 17.41], [8.147, 5.587, 16.355], [0.852, 3.732, 14.065], [3.307, 5.374, 10.974], [6.515, 0.376, 12.669], [5.749, 6.885, 14.385], [10.232, 2.495, 14.369], [3.322, 9.487, 20.026], [9.699, 0.663, 19.565], [8.791, 3.296, 15.468], [9.559, 8.81, 15.526], [1.085, 5.909, 19.108]]}, "notes_on_the_results": {"note": "This is one small cell. Its step scatters from cell to cell by 0.6 to 1.2 V, depending on the layer, so only the mean of many is a prediction. A state's shares are as the DFT code divides it among the atoms, and another division would give other shares. In 30 of the 114 cells in the mean, cutting 3 bonds or fewer would part the two films. The other 84 have a mean shift of −0.62 ± 0.10 V."}, "run_times": ["melt and quench of 2 cells with the learned potential PET-MAD, 64 runs (172 atoms): 2,128 to 6,033 s each on 4 vCPUs (AMD EPYC, Intel Xeon).", "r²SCAN relaxation, 127 runs (172 atoms): 105 to 955 s each on 16 vCPUs (AMD EPYC, Intel Xeon).", "HSE06 single point, 3 runs (172 atoms): 422 to 523 s each on 16 vCPUs (AMD EPYC, Intel Xeon)."]}